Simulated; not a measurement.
{"formula": "C13H6F5NO2", "space_group": "P-1", "property": "electric field gradients and quadrupole couplings", "method": {"name": "r²SCAN+rVV10", "program": "dft", "known_error": "In our tests on 74 crystals, 83 quadrupole couplings of various elements lay typically 10% from the measured ones, and within 25% four times in five, though small ones can be far off."}, "notes": ["The gradients are for atoms at rest. Vzz is the tensor's principal value of largest size. A coupling is the size of eQVzz/h, for the isotope's tabulated quadrupole moment Q (Stone, IAEA, INDC(NDS)-0833, 2021). A site's number counts its element's sites in the structure's order.", "Our tests had no ²H, and no ¹⁴N in a molecule. Where water or a CH₃, NH₃ or NH₄ group turns, a measured coupling is an average, and can be far smaller.", "The remaining notes are on the crystal's structure and ground state.", "In a crystal of molecules, the gap in r²SCAN+rVV10 was typically 35 to 45% narrower than by G₀W₀ in our tests."], "caution": "Some of these results are doubtful; see the notes after them.", "structure": {"cell": {"a": 5.944, "b": 11.299, "c": 9.37, "alpha": 107.62, "beta": 100.13, "gamma": 110.5}, "sites": [["C", "2i", -0.0034, 0.2883, 0.2345], ["C", "2i", 0.0494, 0.832, 0.1748], ["C", "2i", 0.0791, 0.8804, 0.6541], ["C", "2i", 0.0917, 0.7604, 0.2663], ["C", "2i", 0.1111, 0.3415, 0.7259], ["C", "2i", 0.1725, 0.8206, 0.7434], ["C", "2i", 0.1956, 0.1977, 0.9038], ["C", "2i", 0.1775, 0.1627, 0.4125], ["C", "2i", 0.257, 0.3345, 0.3008], ["C", "2i", 0.3626, 0.3758, 0.8048], ["C", "2i", 0.3458, 0.2709, 0.3895], ["C", "2i", 0.4024, 0.3002, 0.8954], ["C", "2i", 0.4103, 0.5177, 0.1997], ["H", "2i", 0.0749, 0.6652, 0.8355], ["H", "2i", 0.2473, 0.6003, 0.0451], ["H", "2i", 0.2432, 0.1128, 0.481], ["H", "2i", 0.3746, 0.8589, 0.7965], ["H", "2i", 0.3772, 0.5375, 0.6654], ["H", "2i", 0.4521, 0.6941, 0.5594], ["O", "2i", 0.1952, 0.4993, 0.1276], ["O", "2i", 0.3684, 0.6765, 0.0234], ["N", "2i", 0.4422, 0.4418, 0.2818], ["F", "2i", 0.0546, 0.4062, 0.6353], ["F", "2i", 0.244, 0.9848, 0.6303], ["F", "2i", 0.2434, 0.928, 0.1639], ["F", "2i", 0.2361, 0.1269, 0.9884], ["F", "2i", 0.3274, 0.7904, 0.3458]], "relaxed_in": "r²SCAN+rVV10", "starting_structure": "a measured one from the Crystallography Open Database"}, "values": {"sites": {"C1": {"Vzz_1e21_V_per_m2": 2.82, "asymmetry": 0.51}, "C2": {"Vzz_1e21_V_per_m2": 3.75, "asymmetry": 0.81}, "C3": {"Vzz_1e21_V_per_m2": -4.33, "asymmetry": 0.92}, "C4": {"Vzz_1e21_V_per_m2": 4.45, "asymmetry": 0.24}, "C5": {"Vzz_1e21_V_per_m2": 4.37, "asymmetry": 0.6}, "C6": {"Vzz_1e21_V_per_m2": 2.53, "asymmetry": 0.16}, "C7": {"Vzz_1e21_V_per_m2": 4.32, "asymmetry": 0.33}, "C8": {"Vzz_1e21_V_per_m2": 2.41, "asymmetry": 0.14}, "C9": {"Vzz_1e21_V_per_m2": -2.95, "asymmetry": 0.23}, "C10": {"Vzz_1e21_V_per_m2": 0.26, "asymmetry": 0.63}, "C11": {"Vzz_1e21_V_per_m2": 2.16, "asymmetry": 0.24}, "C12": {"Vzz_1e21_V_per_m2": -2.44, "asymmetry": 0.08}, "C13": {"Vzz_1e21_V_per_m2": 2.59, "asymmetry": 0.5}, "H1": {"Vzz_1e21_V_per_m2": 2.9, "asymmetry": 0.04, "isotope": "2H", "quadrupole_coupling_size_MHz": 0.2, "highest_NQR_line_MHz": 0.152}, "H2": {"Vzz_1e21_V_per_m2": 2.33, "asymmetry": 0.19, "isotope": "2H", "quadrupole_coupling_size_MHz": 0.161, "highest_NQR_line_MHz": 0.128}, "H3": {"Vzz_1e21_V_per_m2": 2.86, "asymmetry": 0.06, "isotope": "2H", "quadrupole_coupling_size_MHz": 0.198, "highest_NQR_line_MHz": 0.151}, "H4": {"Vzz_1e21_V_per_m2": 2.87, "asymmetry": 0.06, "isotope": "2H", "quadrupole_coupling_size_MHz": 0.198, "highest_NQR_line_MHz": 0.152}, "H5": {"Vzz_1e21_V_per_m2": 3.51, "asymmetry": 0.21, "isotope": "2H", "quadrupole_coupling_size_MHz": 0.243, "highest_NQR_line_MHz": 0.195}, "H6": {"Vzz_1e21_V_per_m2": 2.83, "asymmetry": 0.09, "isotope": "2H", "quadrupole_coupling_size_MHz": 0.196, "highest_NQR_line_MHz": 0.151}, "O1": {"Vzz_1e21_V_per_m2": -13.2, "asymmetry": 0.59, "isotope": "17O", "quadrupole_coupling_size_MHz": 8.17, "highest_NQR_line_MHz": 2.31}, "O2": {"Vzz_1e21_V_per_m2": 14.1, "asymmetry": 0.46, "isotope": "17O", "quadrupole_coupling_size_MHz": 8.73, "highest_NQR_line_MHz": 2.52}, "N": {"Vzz_1e21_V_per_m2": -7.04, "asymmetry": 0.3, "Vzz_axis": "at 90° to the line to its nearest atom, an H", "isotope": "14N", "quadrupole_coupling_size_MHz": 3.48, "highest_NQR_line_MHz": 2.87}, "F1": {"Vzz_1e21_V_per_m2": 28.0, "asymmetry": 0.09}, "F2": {"Vzz_1e21_V_per_m2": 27.3, "asymmetry": 0.17}, "F3": {"Vzz_1e21_V_per_m2": 29.0, "asymmetry": 0.18}, "F4": {"Vzz_1e21_V_per_m2": 29.0, "asymmetry": 0.13}, "F5": {"Vzz_1e21_V_per_m2": 29.3, "asymmetry": 0.11}}}, "ground_state": {"method": "r²SCAN+rVV10", "program": "dft", "energy_above_hull_meV_per_atom": 308, "magnetic_order": "none"}, "notes_on_the_results": {"notes": ["By Löwdin's projections, N's p orbital along the axis of Vzz holds 1.58 electrons, and the two across it 1.24 each on average. These counts move charge from anions to cations, so they compare only between sites with like neighbours, and to about 0.03 electron. In our tests such counts followed large changes of a gradient, but not always those of about 10%.", "Where the asymmetry is near 1, Vzz's sign and axis say little.", "The remaining notes are on the crystal's structure and ground state.", "The crystal's relaxation moved far from the starting structure.", "Its volume ends 8% smaller and its cell's c ends 15% shorter than in the measured structure from which it began. The calculation leaves out thermal and zero-point expansion."]}, "run_times": {"this_property": ["r²SCAN+rVV10 single point with electric field gradients (54 atoms, 72 k-points): 30 s on 16 vCPUs (Intel Xeon).", "r²SCAN+rVV10 single point (54 atoms, 72 k-points): 67 s on 16 vCPUs (Intel Xeon).", "Together these used 26 vCPU-minutes."]}}